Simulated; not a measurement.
{"formula": "Sc3Ru3Ge2B", "space_group": "P-62m", "property": "relaxed structure and formation energy", "method": {"name": "r²SCAN", "program": "dft", "known_error": "On alloys and other crystals with few anions or none in our tests, it missed measured formation enthalpies by 0.05 eV per atom and volumes by 1.5% on average. Its competing phases and elements may have used one too. Put on one zero, their energies agreed within 0.13 meV per atom in nine of ten, but about one magnetic run in fifty ended in another state."}, "notes": ["A learned potential took the relaxation's first steps, and DFT finished it. No distortion of lower symmetry was looked for, except any that an order of spins or orbitals brings, so the crystal may be unstable against one.", "The hull is built from a list of measured and predicted phases of these elements, in the same method. Most of those were relaxed by a learned potential and then loosely by DFT, which in a few left the potential's cell as it was.", "In our tests the cohesive energies of 22 transition metals missed by 0.4 eV per atom on average, and a compound carries its elements' errors in proportion.", "The states at the Fermi level are averaged over about 0.1 eV.", "Our list of phases has no other structure of this formula, so none was compared."], "structure": {"cell": {"a": 6.869, "c": 3.272}, "sites": [["Sc", "3f", 0.3756, 0, 0], ["Ru", "3g", 0.7645, 0, 0.5], ["Ge", "2d", "1/3", "2/3", 0.5], ["B", "1a", 0, 0, 0]], "relaxed_in": "r²SCAN", "before_relaxation": {"source": "a guess, made by putting other elements into another crystal's structure, and relaxing or resizing it with learned potentials", "space_group": "P-62m", "cell": {"a": 6.871, "c": 3.277}, "sites": [["Sc", "3f", 0.3813, 0, 0], ["Ru", "3g", 0.7621, 0, 0.5], ["Ge", "2d", "1/3", "2/3", 0.5], ["B", "1a", 0, 0, 0]]}}, "values": {"formation_energy_eV_per_atom": -0.826, "energy_above_hull_meV_per_atom": 0, "cohesive_energy_eV_per_atom": 5.82, "band_gap_eV": 0.0, "states_at_fermi_level_per_eV_per_atom": 0.29, "unenhanced_sommerfeld_coefficient_mJ_per_K2_per_mol_of_atoms": 0.69, "density_g_per_cm3": 7.38, "volume_Å3_per_atom": 14.85, "magnetic_order": "none", "dimensions_of_bonding": 3, "is_polar": false, "nearest_neighbours_Å": {"Ru–B": 2.3, "Sc–B": 2.58, "Ru–Ge": 2.69}, "neighbours": {"Sc": "1 B at 2.58 Å, 4 Ge at 2.71 Å, 6 Ru (4 at 2.79 and 2 at 3.13 Å) and 2 Sc at 3.27 Å", "Ru": "2 B at 2.30 Å (91° apart), 2 Ge at 2.69 Å, 6 Sc (4 at 2.79 and 2 at 3.13 Å) and 2 Ru at 2.80 Å", "Ge": "3 Ru at 2.69 Å and 6 Sc at 2.71 Å", "B": "6 Ru at 2.30 Å and 3 Sc at 2.58 Å [BRu₆Sc₃ tricapped trigonal prism]"}, "shortest_distances_of_other_pairs_Å": {"Ge–Ge": 3.27}, "lowest_mixture_of_other_formulas": [{"formula": "ScRuGe", "space_group": "P-62m", "share_of_atoms": 0.633, "formation_energy_eV_per_atom": -0.849, "structure_is_from": "the Materials Project"}, {"formula": "Sc2Ru5B4", "space_group": "Pbam", "share_of_atoms": 0.147, "formation_energy_eV_per_atom": -0.683, "structure_is_from": "the Materials Project"}, {"formula": "Sc6Ru5Ge", "space_group": "Immm", "share_of_atoms": 0.133, "formation_energy_eV_per_atom": -0.658, "structure_is_from": "Alexandria"}, {"formula": "ScB2", "space_group": "P6/mmm", "share_of_atoms": 0.087, "formation_energy_eV_per_atom": -0.903, "structure_is_from": "the Materials Project"}], "energy_above_that_mixture_meV_per_atom": -22}, "notes_on_the_results": {"notes": ["The formation energy is relative to hcp Sc (ferromagnetic in r²SCAN, unlike the real metal; the moments lower it by about 40 meV per atom), hcp Ru, diamond Ge and α-rhombohedral B.", "The relaxed crystal is itself among the listed phases, one built by analogy with a form of Sc₃Ru₃Ge₂Si.", "No lower state came from starting with parallel spins.", "Its electrons could fill whole bands, but these overlap the next by at least 1.59 eV."]}, "run_times": {"relaxation_and_ground_state": ["The learned potential PET-MAD, first guess at the structure, which DFT may not use (9 atoms): 17 s on 4 vCPUs (AMD EPYC).", "r²SCAN single point, 5 runs (9 atoms): from 12 s (275 k-points, light settings) to 28 s (275 k-points, spin-polarised, light settings) on 4 vCPUs (AMD EPYC), summing to 98 s.", "r²SCAN relaxation (9 atoms, 396 k-points, 6 steps): 29 s on 4 vCPUs (AMD EPYC).", "r²SCAN single point with band energies (9 atoms, 432 k-points, bands at 162 k-points): 11 s on 16 vCPUs (AMD EPYC).", "Together these used 13 vCPU-minutes."]}}